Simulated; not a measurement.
{"formula": "Cs2HgCl", "space_group": "Cmcm", "property": "electric field gradients and quadrupole couplings", "method": {"name": "r²SCAN+rVV10", "program": "dft", "known_error": "These runs use's own PAW data, which differ from the ground state's."}, "notes": ["The gradients are for atoms at rest. Vzz is the tensor's principal value of largest size. A coupling is the size of eQVzz/h, for the isotope's tabulated quadrupole moment Q (Stone, IAEA, INDC(NDS)-0833, 2021). A site's number counts its element's sites in the structure's order.", "Spin–orbit coupling is left out, which can move the gradients at and beside Hg. In our tests it moved some heavy elements' by next to nothing, and Bi's in Bi₂Se₃ by over half.", "We haven't compared a gradient at Hg with measurement, so the known error doesn't cover it."], "caution": "Some of these results are doubtful; see the notes after them.", "structure": {"cell": {"a": 5.014, "b": 28.802, "c": 4.981}, "sites": [["Cs", "4c", 0, 0.0744, 0.25], ["Cs", "4c", 0, 0.3122, 0.25], ["Hg", "4c", 0, 0.4717, 0.25], ["Cl", "4c", 0, 0.1941, 0.25]], "relaxed_in": "r²SCAN+rVV10", "starting_structure": "a calculated one from the Alexandria database"}, "values": {"sites": {"Cs1": {"Vzz_1e21_V_per_m2": 3.63, "asymmetry": 0.84, "isotope": "133Cs", "quadrupole_coupling_size_MHz": 0.301, "highest_NQR_line_MHz": 0.06}, "Cs2": {"Vzz_1e21_V_per_m2": 2.13, "asymmetry": 0.16, "isotope": "133Cs", "quadrupole_coupling_size_MHz": 0.176, "highest_NQR_line_MHz": 0.038}, "Hg": {"Vzz_1e21_V_per_m2": 16.8, "asymmetry": 0.56, "Vzz_axis": "along a", "isotope": "201Hg", "quadrupole_coupling_size_MHz": 158, "highest_NQR_line_MHz": 82.8}, "Cl": {"Vzz_1e21_V_per_m2": -0.66, "asymmetry": 0.1, "isotope": "35Cl", "quadrupole_coupling_size_MHz": 1.3, "highest_NQR_line_MHz": 0.651}}}, "ground_state": {"method": "r²SCAN+rVV10", "program": "dft", "energy_above_hull_meV_per_atom": 56, "magnetic_order": "none"}, "notes_on_the_results": {"notes": ["At Hg, a coarser mesh of k-points changes the gradient by 6%.", "At Cs1, Cs2 and Cl, a coarser mesh of k-points may change the gradient by up to a quarter, or by 0.04 × 10²¹ V/m² where it is small.", "Where the asymmetry is near 1, Vzz's sign and axis say little."]}, "run_times": {"this_property": ["r²SCAN+rVV10 single point with electric field gradients (8 atoms, 1,152 k-points): 64 s on 4 vCPUs (Intel Xeon).", "r²SCAN+rVV10 single point with electric field gradients on a coarser k-mesh as a check (8 atoms, 640 k-points): 47 s on 4 vCPUs (Intel Xeon).", "Together these used 7.4 vCPU-minutes."]}}